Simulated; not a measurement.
{"series": "Ions by the loss of F from IrF₃₋ₙClₙ, in the gas", "what_changes": "the number of F ligands that Cl replaces, n", "about": "These values are gathered from the members' own records, and the series may have further members that aren't given here. A pair of members is compared in the methods that have both. The methods disagree on it if two put it in opposite orders, each by more than any stated margin, and it's otherwise too close to tell if one is within that margin. Signs are counted likewise. A percentage is null where the mean size is within the margin. Agreement between methods doesn't show that they're right.", "quantities": [{"quantity": "the threshold at 0 K of dissociative attachment, with the electron on what is lost, in eV", "methods_and_checks": ["A threshold is the least energy that an electron has to bring for the parts at rest, with no barrier or resonance calculated, and a negative one means that the step gives out energy. Single points in PySCF, in a triple-zeta basis with diffuse functions (quadruple zeta for CCSD(T)), on ωB97X-D3(BJ) structures, with a shared spin–orbit shift and, unless the value is vertical, zero-point energy. A member may never have been made. Each ion has the lowest form that any start reached. Other isomers weren't searched for, and may lie lower. Thresholds of attachment aren't checked against measurements."], "members": [{"member": "e⁻ + IrF3 → IrF2 + F⁻", "ωB97M-V": -0.35, "PBE0-D3(BJ)": -0.14, "r²SCAN-D4": 0.35, "B2GP-PLYP-D3(BJ)": -0.31, "CCSD(T)": -0.27}, {"member": "e⁻ + IrF2Cl → IrFCl + F⁻", "ωB97M-V": -0.08, "PBE0-D3(BJ)": 0.11, "r²SCAN-D4": 0.26, "B2GP-PLYP-D3(BJ)": -0.08, "CCSD(T)": -0.09}, {"member": "e⁻ + IrFCl2 → IrCl2 + F⁻", "ωB97M-V": -0.21, "PBE0-D3(BJ)": -0.01, "r²SCAN-D4": 0.17, "B2GP-PLYP-D3(BJ)": -0.17, "CCSD(T)": -0.19}], "agreement": {"margin": 0.05, "all methods": {"on_each_member's_sign": {"agree": 0, "disagree": 3}, "on_each_pair's_order": {"agree": 1, "disagree": 2}}, "PBE0-D3(BJ) against ωB97M-V": {"on_each_member's_sign": {"agree": 1, "disagree": 1, "too_close_to_tell": 1}, "on_each_pair's_order": {"agree": 3, "disagree": 0}, "mean_difference": 0.2, "mean_absolute_difference_as_percent_of_the_mean_size": 93.8, "mean_absolute_difference_in_changes_between_members_as_percent_of_their_mean_size": 7.4}, "r²SCAN-D4 against ωB97M-V": {"on_each_member's_sign": {"agree": 0, "disagree": 3}, "on_each_pair's_order": {"agree": 1, "disagree": 2}, "mean_difference": 0.473, "mean_absolute_difference_as_percent_of_the_mean_size": 221.9, "mean_absolute_difference_in_changes_between_members_as_percent_of_their_mean_size": 133.3}, "B2GP-PLYP-D3(BJ) against ωB97M-V": {"on_each_member's_sign": {"agree": 3, "disagree": 0}, "on_each_pair's_order": {"agree": 3, "disagree": 0}, "mean_difference": 0.0267, "mean_absolute_difference_as_percent_of_the_mean_size": 12.5, "mean_absolute_difference_in_changes_between_members_as_percent_of_their_mean_size": 14.8}, "CCSD(T) against ωB97M-V": {"on_each_member's_sign": {"agree": 3, "disagree": 0}, "on_each_pair's_order": {"agree": 3, "disagree": 0}, "mean_difference": 0.03, "mean_absolute_difference_as_percent_of_the_mean_size": 17.2, "mean_absolute_difference_in_changes_between_members_as_percent_of_their_mean_size": 33.3}}}, {"quantity": "the threshold at 0 K of dissociative ionisation, in eV", "methods_and_checks": ["A threshold is the least energy that an electron has to bring for the parts at rest, with no barrier or resonance calculated, and a negative one means that the step gives out energy. Single points in PySCF, in a triple-zeta basis with diffuse functions (quadruple zeta for CCSD(T)), on ωB97X-D3(BJ) structures, with a shared spin–orbit shift and, unless the value is vertical, zero-point energy. A member may never have been made. Each ion has the lowest form that any start reached. Other isomers weren't searched for, and may lie lower. The check that follows covers only the members that are marked as within it. On 16 measured thresholds of dissociative ionisation (of halomethanes, three hydrides and three carbonyls), ωB97M-V is off by a mean of 0.25 eV (2.1%), which passes the limit of 3% that was set beforehand, as do its trends."], "members": [{"member": "e⁻ + IrF3 → IrF2⁺ + F + 2 e⁻", "ωB97M-V": 13.69, "PBE0-D3(BJ)": 13.53, "r²SCAN-D4": 13.74, "B2GP-PLYP-D3(BJ)": 13.6, "CCSD(T)": 13.6}, {"member": "e⁻ + IrF2Cl → IrFCl⁺ + F + 2 e⁻", "ωB97M-V": 13.54, "PBE0-D3(BJ)": 13.34, "r²SCAN-D4": 13.52, "B2GP-PLYP-D3(BJ)": 13.43, "CCSD(T)": 13.46}, {"member": "e⁻ + IrFCl2 → IrCl2⁺ + F + 2 e⁻", "ωB97M-V": 13.2, "PBE0-D3(BJ)": 12.98, "r²SCAN-D4": 13.18, "B2GP-PLYP-D3(BJ)": 13.07, "CCSD(T)": 13.13}], "agreement": {"margin": 0.05, "all methods": {"on_each_member's_sign": {"agree": 3, "disagree": 0}, "on_each_pair's_order": {"agree": 3, "disagree": 0}}, "PBE0-D3(BJ) against ωB97M-V": {"on_each_member's_sign": {"agree": 3, "disagree": 0}, "on_each_pair's_order": {"agree": 3, "disagree": 0}, "mean_difference": -0.193, "mean_absolute_difference_as_percent_of_the_mean_size": 1.4, "mean_absolute_difference_in_changes_between_members_as_percent_of_their_mean_size": 12.2}, "r²SCAN-D4 against ωB97M-V": {"on_each_member's_sign": {"agree": 3, "disagree": 0}, "on_each_pair's_order": {"agree": 3, "disagree": 0}, "mean_difference": 0.00333, "mean_absolute_difference_as_percent_of_the_mean_size": 0.2, "mean_absolute_difference_in_changes_between_members_as_percent_of_their_mean_size": 14.3}, "B2GP-PLYP-D3(BJ) against ωB97M-V": {"on_each_member's_sign": {"agree": 3, "disagree": 0}, "on_each_pair's_order": {"agree": 3, "disagree": 0}, "mean_difference": -0.11, "mean_absolute_difference_as_percent_of_the_mean_size": 0.8, "mean_absolute_difference_in_changes_between_members_as_percent_of_their_mean_size": 8.2}, "CCSD(T) against ωB97M-V": {"on_each_member's_sign": {"agree": 3, "disagree": 0}, "on_each_pair's_order": {"agree": 3, "disagree": 0}, "mean_difference": -0.08, "mean_absolute_difference_as_percent_of_the_mean_size": 0.6, "mean_absolute_difference_in_changes_between_members_as_percent_of_their_mean_size": 4.1}}}, {"quantity": "the threshold at 0 K of dissociative attachment, with the electron on what remains, in eV", "methods_and_checks": ["A threshold is the least energy that an electron has to bring for the parts at rest, with no barrier or resonance calculated, and a negative one means that the step gives out energy. Single points in PySCF, in a triple-zeta basis with diffuse functions (quadruple zeta for CCSD(T)), on ωB97X-D3(BJ) structures, with a shared spin–orbit shift and, unless the value is vertical, zero-point energy. A member may never have been made. Each ion has the lowest form that any start reached. Other isomers weren't searched for, and may lie lower. Thresholds of attachment aren't checked against measurements."], "members": [{"member": "e⁻ + IrF3 → IrF2⁻ + F", "ωB97M-V": 0.49, "PBE0-D3(BJ)": 0.53, "r²SCAN-D4": 0.83, "B2GP-PLYP-D3(BJ)": 0.32, "CCSD(T)": 0.29}, {"member": "e⁻ + IrF2Cl → IrFCl⁻ + F", "ωB97M-V": 0.49, "PBE0-D3(BJ)": 0.6, "r²SCAN-D4": 0.87, "B2GP-PLYP-D3(BJ)": 0.43, "CCSD(T)": 0.39}, {"member": "e⁻ + IrFCl2 → IrCl2⁻ + F", "ωB97M-V": 0.09, "PBE0-D3(BJ)": 0.27, "r²SCAN-D4": 0.58, "B2GP-PLYP-D3(BJ)": 0.12, "CCSD(T)": 0.09}], "agreement": {"margin": 0.05, "all methods": {"on_each_member's_sign": {"agree": 3, "disagree": 0}, "on_each_pair's_order": {"agree": 2, "disagree": 0, "too_close_to_tell": 1}}, "PBE0-D3(BJ) against ωB97M-V": {"on_each_member's_sign": {"agree": 3, "disagree": 0}, "on_each_pair's_order": {"agree": 2, "disagree": 0, "too_close_to_tell": 1}, "mean_difference": 0.11, "mean_absolute_difference_as_percent_of_the_mean_size": 30.8, "mean_absolute_difference_in_changes_between_members_as_percent_of_their_mean_size": 35.0}, "r²SCAN-D4 against ωB97M-V": {"on_each_member's_sign": {"agree": 3, "disagree": 0}, "on_each_pair's_order": {"agree": 2, "disagree": 0, "too_close_to_tell": 1}, "mean_difference": 0.403, "mean_absolute_difference_as_percent_of_the_mean_size": 113.1, "mean_absolute_difference_in_changes_between_members_as_percent_of_their_mean_size": 37.5}, "B2GP-PLYP-D3(BJ) against ωB97M-V": {"on_each_member's_sign": {"agree": 3, "disagree": 0}, "on_each_pair's_order": {"agree": 2, "disagree": 0, "too_close_to_tell": 1}, "mean_difference": -0.0667, "mean_absolute_difference_as_percent_of_the_mean_size": 24.3, "mean_absolute_difference_in_changes_between_members_as_percent_of_their_mean_size": 50.0}, "CCSD(T) against ωB97M-V": {"on_each_member's_sign": {"agree": 3, "disagree": 0}, "on_each_pair's_order": {"agree": 2, "disagree": 0, "too_close_to_tell": 1}, "mean_difference": -0.1, "mean_absolute_difference_as_percent_of_the_mean_size": 28.0, "mean_absolute_difference_in_changes_between_members_as_percent_of_their_mean_size": 50.0}}}]}